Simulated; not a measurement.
{"formula": "ScHfPdPt", "space_group": "F-43m", "property": "orbital make-up of the electronic states", "method": {"name": "r²SCAN, with Löwdin's projections of the states", "program": "our DFT code", "known_error": "In our tests on 61 crystals, our DFT code and VASP agreed within 0.05 eV on a centre and 1 point on a share nine times in ten, but another choice of orbitals often changes a share by 10 to 60% of itself, and typically moves a centre by 0.1 eV, or by 0.3 for an early metal's d and 0.7 for a metal's p."}, "notes": ["Our DFT code projects the states on free atoms' orbitals, made orthogonal by Löwdin's method, and our own script averages over energy, so counts and shares are approximate.", "A shell's centre is the mean energy of the middle 80% of its filled states, over all its element's atoms, and its marks are the means around their 10% and 90% points. Its count includes its share of the bonds, so a formally empty shell has one too.", "Energies are from the Fermi level, and states are counted down to −12 eV, or −17 for Sc 3d and Hf 5d. A shell may have gaps between its marks, so its centre is a mean and needn't be a level. Weight in a distant band can pull a mark far out, and the centre too.", "Densities of states are of both spins, and are converged to about 5%, except beside narrow peaks and in dips. Those at the Fermi level are averaged over about 0.1 eV, so beside a steep edge they take in its tail.", "The rest of the states lies in shells that aren't named, such as most elements' outer s, or in no orbital, as between the atoms. Most metals' empty p shells aren't projected on, so their neighbours' counts and shares take in part of that weight.", "The d shell of Sc is wide enough to take in part of the neighbours' states, so its weight in the filled states and at the Fermi level can be too high.", "These states are calculated without spin–orbit coupling, which would split Hf 5d and Pt 5d."], "values": {"filled_shells": {"Sc 3d": {"electrons_per_atom": 1.8, "centre_eV": -2.88, "lower_mark_eV": -5.3, "upper_mark_eV": -0.3}, "Hf 5d": {"electrons_per_atom": 2.9, "centre_eV": -3.07, "lower_mark_eV": -5.3, "upper_mark_eV": -0.3}, "Pd 4d": {"electrons_per_atom": 9.2, "centre_eV": -3.84, "lower_mark_eV": -5.1, "upper_mark_eV": -2.4}, "Pt 5d": {"electrons_per_atom": 8.9, "centre_eV": -4.2, "lower_mark_eV": -5.2, "upper_mark_eV": -2.6}}, "states_at_the_fermi_level_per_eV_per_atom": 0.76, "mean_states_per_eV_per_atom_in_ranges_from_the_fermi_level": {"−1.5 to 0 eV": 0.5, "−0.3 to 0 eV": 0.66, "0 to 0.3 eV": 0.83, "0 to 1.5 eV": 1.1}, "shares_at_the_fermi_level_percent": {"Hf 5d": 34, "Sc 3d": 26, "Pt 5d": 10, "Pd 4d": 9, "the rest": 22}, "states_at_the_fermi_level_per_eV_per_atom_of_its_element": {"Sc 3d": 0.79, "Hf 5d": 1.02, "Pd 4d": 0.26, "Pt 5d": 0.29}}, "structure": {"cell": {"a": 6.599}, "sites": [["Sc", "4a", 0, 0, 0], ["Hf", "4b", 0.5, 0.5, 0.5], ["Pd", "4c", 0.25, 0.25, 0.25], ["Pt", "4d", 0.75, 0.75, 0.75]], "relaxed_in": "r²SCAN", "starting_structure": "a calculated one from the Alexandria database"}, "ground_state": {"method": "r²SCAN", "program": "our DFT code", "energy_above_hull_meV_per_atom": 85, "magnetic_order": "none"}, "notes_on_the_results": {"notes": ["Within 1.5 eV of the Fermi level the density of states, per eV and atom and averaged over about 0.1 eV, is highest (1.42) at +1.20 eV. Within 1.5 eV of the Fermi level it is lowest (0.26) at −1.45 eV."]}, "run_times": {"this_property": ["Our DFT code, r²SCAN single point with density of states (4 atoms, 9×9×9 k-mesh, 17×17×17 k-mesh for the density of states): 25 s on 4 vCPUs (Intel Xeon)."]}}